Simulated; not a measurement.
{"formula": "Zn2In2S5", "space_group": "R3m", "property": "the gap in a hybrid made for molecules, with unscreened exchange at long range", "method": {"name": "a long-range corrected hybrid, starting from the crystal as relaxed in r²SCAN+rVV10", "program": "dft", "settings": {"hybrid": "LC-wPBE"}, "run_in": "LC-ωPBE", "as_run": ["The DFT code calculated the crystal as relaxed in r²SCAN+rVV10, with no atom moved, in LC-ωPBE, which has no exact exchange at short range and 100% at long range, on PBE."], "in_general": "CAM-B3LYP (Yanai et al., 2004) and LC-ωPBE (Vydrov and Scuseria, 2006) lack a crystal's screening. Spin–orbit coupling and zero-point motion are left out. Allowing for those, in our tests CAM-B3LYP's gaps were 1 to 3 eV too wide in semiconductors and main-group oxides, and LC-ωPBE's 4 to 5, reaching 5 and 7 with partly filled d shells. CAM-B3LYP was within about 1 eV in alkali halides and alkaline-earth fluorides. The DFT code gives the levels and the moments. Our own scripts find the band edges, taking levels between the k-mesh's points from a like hybrid of shorter range."}, "notes": ["The DFT code calculated the crystal as relaxed in r²SCAN+rVV10, with no atom moved, in LC-ωPBE, which has no exact exchange at short range and 100% at long range, on PBE."], "values": {"band_gap_by_LC-ωPBE_in_eV": 5.32}, "structure": {"cell": {"a": 3.864, "c": 45.492}, "sites": [["Zn", "3a", 0, 0, 0], ["Zn", "3a", 0, 0, 0.1691], ["In", "3a", 0, 0, 0.407], ["In", "3a", 0, 0, 0.585], ["S", "3a", 0, 0, 0.0961], ["S", "3a", 0, 0, 0.2233], ["S", "3a", 0, 0, 0.3522], ["S", "3a", 0, 0, 0.4886], ["S", "3a", 0, 0, 0.951]], "relaxed_in": "r²SCAN+rVV10", "starting_structure": "a calculated one from the Materials Project"}, "notes_on_the_results": {"notes": ["Band gap (LC-ωPBE): 5.32 eV, direct, at Γ. r²SCAN+rVV10's own gap is 0.37 eV, and direct."]}, "run_times": {"this_calculation": ["LC-ωPBE single point (9 atoms, 100 k-points): 87 s on 16 vCPUs (Intel Xeon).", "The DFT code, double-range-separated hybrid single point with band energies (9 atoms, 100 k-points, bands at 1 k-point): 77 s on 16 vCPUs (AMD EPYC).", "Together these used 44 vCPU-minutes."]}}